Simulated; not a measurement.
{"material": "amorphous SiO₂/largely crystalline HfO₂ with an oxide layer of 50% Be and 50% Nb, at 10.9×10¹⁴ cations/cm²", "family": "thinner and thicker dipole layers between amorphous silica and largely crystalline hafnia", "design": {"dopant": "Nb", "codopant": "Be", "share": 50, "cations": 12}, "added_cations_1e14_per_cm2": {"Be": 5.44, "Nb": 5.44}, "method": "Learned potentials made this structure. NEP89 quenched the two films, and PET-MAD relaxed them, and then, with every mass set to 25 u, melted the middle of the stack at 5000 K, held it at 3200 K for 4.5 ps, cooled it to 1400 K in 9 ps and then to 100 K, and relaxed it. r²SCAN at 500 eV (PAW, Γ point, dipole correction) then relaxed it for up to 12 steps, towards 0.12 eV/Å. Atoms tagged 0 stayed where the potentials put them, and those tagged 2 moved as one body. The undoped stacks' and crystalline oxides' values were calculated beforehand in the DFT code, with the same PAW files. A threshold shift is the vacuum step of a blank, which is the same stack with a layer of HfO₂, less this stack's. The blank's layer has as many cations as this one. What HSE06 adds to the blank is taken from a blank with eight. No cell was tested for whether bonds still join the silica to the hafnia.", "check_against_measurements": "At this dose the method failed its check. With La, Al and Y, mean shifts from the blank were 0.37 V off, where predicting no shift gives 0.29, though the three came out in the measured order. From the stack with no layer, which wasn't the check's zero, they were 0.20 V off. The measured values were interpolated or scaled from other doses, and the other elements and quantities are unchecked at this one. No measured shift was compared for Be. No measured shift was compared for Nb.", "limits": "There is no silicon channel, gate metal or fixed charge, and the layer was put at the interface by hand. The potentials have no explicit long-range electrostatics. PET-MAD's energies favour large dipoles more than r²SCAN's do, so it probably exaggerates differences between layers. The slab's free faces can set its gap. The melt's height is fixed by an assumed volume for each oxide, which the added thickness mostly repeats.", "note": "This is one small glass. Its step scatters from glass to glass by 0.6 to 1.2 V, depending on the layer, so only the mean of many is a prediction. A state's shares are as the DFT code divides it among the atoms, and another division would give other shares.", "zero_of_the_shifts": "The blank only adds HfO₂ to HfO₂, which should shift nothing, yet its vacuum step lies 0.41 ± 0.05 V from that of the stack with no layer, for an unknown cause. So the zero of these shifts is unsure by about that much, and those from the blank were mostly more negative than the measured ones. This layer's mean shift is negative from the blank and positive from the stack with no layer, so the calculation doesn't show which way it moves a threshold.", "threshold_shift_of_all_cells_V": {"mean": -0.128, "standard_error": 0.07, "cells": 126, "mean_from_the_stack_with_no_layer": 0.292}, "r2SCAN": {"vacuum_step_hafnia_less_silica_eV": -2.405, "slab_gap_eV": 2.73, "highest_filled_state_shares": {"O": 0.94, "Si": 0.04, "Hf": 0.0, "Be": 0.02, "Nb": 0.0}, "lowest_empty_state_shares": {"O": 0.31, "Si": 0.01, "Hf": 0.03, "Be": 0.0, "Nb": 0.65}, "threshold_shift_V": 0.083, "largest_force_left_eV_per_angstrom": 1.159, "dopants": {"Be": {"effective_coordination_number": 3.18, "oxygen_bond_angstrom": 1.581, "share_of_its_oxygens_on_Si": 0.44, "share_of_its_oxygens_on_Hf": 0.39}, "Nb": {"effective_coordination_number": 4.7, "oxygen_bond_angstrom": 1.935, "share_of_its_oxygens_on_Si": 0.37, "share_of_its_oxygens_on_Hf": 0.44}}, "Si_O_Si_bridges": 41, "oxygens_on_one_Si": 15, "O_O_bonds": 0}, "structure_from_the_learned_potentials": {"cell_angstrom": [10.5, 10.5, 30.0], "elements": "O O O O O Si Si O Si Si Si Si O O O O O O Si O O O Si O Si Si O Si Si O O O O O O Si O O O O Si O O O O Si Si Si O O O Si Si Si O O O O O O O Si O O O Si O O Si Si O O Hf Hf O Hf Hf O Hf O O O O O Hf O O O O Hf O O Hf Hf Hf Hf Hf O Hf O O Hf Hf O O O O O O O O Hf O O Hf O Hf O O O O O Hf O O Hf O O O O O Hf O O O O Hf O Hf O O O Hf O O O O O Be Nb O O Nb Be O O O Nb O Nb O O O O Be Nb O O O Nb O Be O O Be O Be", "tags": "111000101010110100111100010011000101110011101011010100111101110001110000212121122211121111122121111122212111222222222221211111122122211121121222111111111111111111111111111111111", "positions_angstrom": [[6.955, 0.684, 9.686], [8.93, 0.827, 13.054], [8.278, 8.751, 13.135], [3.056, 2.138, 5.434], [9.836, 2.84, 7.726], [6.588, 8.017, 8.683], [0.939, 5.905, 10.201], [6.633, 6.939, 7.479], [2.94, 8.174, 9.565], [5.746, 5.693, 6.991], [5.468, 3.503, 11.486], [9.728, 3.36, 6.172], [9.01, 9.996, 10.753], [2.178, 9.432, 12.102], [7.892, 8.933, 8.529], [0.933, 2.145, 12.28], [4.562, 0.267, 6.601], [6.863, 2.815, 7.666], [6.571, 6.458, 11.578], [3.763, 2.071, 14.687], [6.373, 2.227, 11.92], [6.617, 7.293, 10.165], [1.737, 2.535, 6.267], [1.404, 1.349, 7.344], [3.181, 6.99, 6.847], [8.946, 7.304, 13.266], [0.522, 5.616, 8.676], [4.098, 9.515, 7.468], [8.284, 10.057, 12.213], [6.721, 10.236, 12.039], [2.936, 9.624, 8.619], [5.341, 8.984, 8.357], [10.031, 4.957, 6.297], [9.503, 3.679, 11.294], [1.696, 6.51, 6.445], [0.479, 3.116, 10.974], [4.028, 8.402, 10.734], [4.458, 9.248, 13.344], [3.284, 7.019, 8.481], [5.412, 4.876, 8.352], [4.151, 3.644, 14.066], [0.513, 1.961, 9.803], [8.159, 6.25, 12.195], [1.871, 3.975, 7.036], [4.155, 3.619, 12.427], [6.883, 3.196, 6.072], [1.297, 8.772, 13.303], [0.169, 4.026, 15.723], [3.531, 8.483, 6.345], [1.505, 3.252, 16.374], [0.426, 2.668, 5.312], [3.836, 9.53, 11.909], [5.512, 3.273, 8.467], [0.095, 1.511, 8.299], [1.728, 7.348, 10.297], [5.771, 7.06, 12.779], [0.012, 7.737, 13.123], [10.128, 6.209, 11.005], [6.562, 4.777, 5.942], [4.459, 0.399, 11.192], [0.76, 10.184, 13.994], [8.318, 10.306, 9.279], [9.449, 0.382, 8.201], [4.343, 6.039, 6.266], [8.344, 2.953, 5.464], [6.036, 0.848, 11.094], [5.156, 2.913, 9.983], [6.225, 4.907, 11.263], [0.892, 5.282, 7.137], [4.426, 1.811, 6.225], [4.299, 2.592, 7.648], [5.72, 2.302, 5.376], [7.497, 1.871, 24.258], [0.574, 2.899, 20.58], [2.244, 0.727, 24.678], [2.317, 5.572, 19.266], [3.997, 1.877, 24.258], [2.567, 5.578, 17.085], [0.478, 8.101, 20.505], [2.241, 5.981, 24.686], [0.494, 3.13, 22.679], [9.244, 8.42, 24.627], [5.786, 4.239, 21.019], [4.387, 3.411, 16.738], [4.139, 2.924, 20.476], [5.749, 0.727, 24.681], [8.188, 2.182, 18.741], [2.117, 9.536, 20.816], [5.953, 1.741, 20.448], [9.468, 5.478, 19.086], [9.245, 1.821, 20.949], [0.492, 5.656, 22.871], [3.992, 7.131, 24.256], [2.372, 0.477, 19.22], [9.245, 9.788, 23.149], [4.662, 8.642, 17.265], [7.434, 8.298, 20.63], [7.525, 4.76, 19.169], [9.239, 0.396, 19.518], [9.317, 9.494, 21.075], [9.242, 5.979, 24.688], [0.494, 1.874, 24.259], [5.746, 9.792, 23.153], [9.348, 4.353, 20.944], [5.744, 5.983, 24.685], [3.836, 1.758, 18.725], [2.867, 8.195, 16.701], [0.616, 4.243, 19.046], [7.497, 0.406, 22.86], [5.744, 3.169, 24.633], [9.245, 3.165, 24.641], [2.244, 9.794, 23.149], [2.241, 8.422, 24.622], [0.493, 8.382, 22.669], [7.495, 7.128, 24.258], [0.493, 0.409, 22.863], [9.244, 4.538, 23.166], [7.504, 3.128, 22.68], [5.74, 8.423, 24.628], [7.953, 8.752, 16.121], [3.995, 8.383, 22.669], [4.109, 4.448, 19.131], [5.701, 5.696, 18.946], [0.626, 6.756, 18.926], [10.479, 9.27, 18.851], [7.549, 3.156, 20.549], [6.952, 2.476, 16.231], [7.499, 8.378, 22.671], [3.993, 5.655, 22.872], [0.347, 8.19, 16.075], [3.998, 0.409, 22.865], [5.744, 4.543, 23.163], [2.246, 3.168, 24.633], [10.271, 1.414, 15.828], [9.036, 7.058, 20.354], [2.377, 1.762, 20.776], [0.492, 7.13, 24.255], [5.863, 7.037, 20.532], [3.952, 8.197, 20.517], [9.243, 0.722, 24.679], [5.61, 9.569, 21.086], [7.496, 5.655, 22.872], [2.241, 4.541, 23.162], [3.996, 3.131, 22.676], [8.911, 0.14, 17.439], [2.25, 7.698, 14.141], [3.947, 9.553, 18.976], [2.236, 0.792, 17.004], [9.208, 5.151, 11.445], [1.843, 6.896, 15.803], [5.55, 7.731, 15.405], [10.279, 3.353, 14.302], [0.015, 1.457, 13.752], [1.087, 1.756, 16.606], [1.491, 4.401, 10.709], [3.948, 6.968, 18.852], [2.285, 4.277, 20.979], [3.953, 1.568, 16.524], [2.275, 7.003, 20.789], [9.464, 8.649, 17.158], [8.78, 6.862, 17.56], [3.05, 4.638, 14.739], [6.27, 7.542, 17.92], [8.372, 6.617, 14.656], [2.948, 4.261, 16.269], [8.546, 2.036, 16.906], [7.349, 9.985, 19.486], [9.441, 3.795, 16.826], [6.364, 5.264, 16.824], [7.126, 6.891, 16.096], [5.636, 4.007, 14.532], [5.889, 3.855, 16.029], [5.017, 0.048, 16.627], [0.521, 1.415, 19.051], [6.156, 0.239, 20.193], [0.403, 5.604, 15.575], [5.241, 8.05, 13.781]]}, "structure_after_r2SCAN": {"cell_angstrom": [10.5, 10.5, 30.0], "elements": "O O O O O Si Si O Si Si Si Si O O O O O O Si O O O Si O Si Si O Si Si O O O O O O Si O O O O Si O O O O Si Si Si O O O Si Si Si O O O O O O O Si O O O Si O O Si Si O O Hf Hf O Hf Hf O Hf O O O O O Hf O O O O Hf O O Hf Hf Hf Hf Hf O Hf O O Hf Hf O O O O O O O O Hf O O Hf O Hf O O O O O Hf O O Hf O O O O O Hf O O O O Hf O Hf O O O Hf O O O O O Be Nb O O Nb Be O O O Nb O Nb O O O O Be Nb O O O Nb O Be O O Be O Be", "tags": "111000101010110100111100010011000101110011101011010100111101110001110000212121122211121111122121111122212111222222222221211111122122211121121222111111111111111111111111111111111", "positions_angstrom": [[7.157, 0.702, 9.743], [9.561, 0.484, 13.121], [8.444, 8.398, 12.593], [3.056, 2.138, 5.434], [9.836, 2.84, 7.726], [6.588, 8.017, 8.683], [1.012, 5.92, 10.222], [6.633, 6.939, 7.479], [2.97, 8.19, 9.556], [5.746, 5.693, 6.991], [5.634, 3.539, 11.355], [9.728, 3.36, 6.172], [9.253, 9.985, 10.65], [2.556, 9.656, 11.904], [7.892, 8.933, 8.529], [1.341, 2.089, 12.117], [4.562, 0.267, 6.601], [6.863, 2.815, 7.666], [6.726, 6.386, 11.472], [4.418, 2.29, 14.63], [6.601, 2.351, 11.862], [6.685, 7.352, 10.157], [1.737, 2.535, 6.267], [1.404, 1.349, 7.344], [3.181, 6.99, 6.847], [9.534, 7.16, 12.679], [0.522, 5.616, 8.676], [4.098, 9.515, 7.468], [8.675, 9.95, 12.169], [7.167, 10.477, 12.258], [2.936, 9.624, 8.619], [5.341, 8.984, 8.357], [10.031, 4.957, 6.297], [9.725, 3.575, 11.268], [1.696, 6.51, 6.445], [0.711, 3.059, 10.909], [4.161, 8.304, 10.648], [4.887, 9.184, 13.176], [3.284, 7.019, 8.481], [5.412, 4.876, 8.352], [4.783, 3.811, 14.005], [0.637, 1.928, 9.751], [8.304, 6.072, 11.92], [1.871, 3.975, 7.036], [4.446, 3.785, 12.418], [6.883, 3.196, 6.072], [1.749, 8.931, 13.107], [0.845, 4.098, 15.482], [3.531, 8.483, 6.345], [2.22, 3.4, 16.161], [0.426, 2.668, 5.312], [4.2, 9.497, 11.78], [5.512, 3.273, 8.467], [0.095, 1.511, 8.299], [1.71, 7.398, 10.285], [5.906, 6.828, 12.736], [0.343, 8.216, 12.8], [10.416, 6.118, 11.432], [6.562, 4.777, 5.942], [4.867, 0.334, 11.119], [1.536, 10.277, 14.053], [8.413, 10.261, 9.27], [9.449, 0.382, 8.201], [4.343, 6.039, 6.266], [8.344, 2.953, 5.464], [6.388, 0.887, 11.185], [5.157, 2.862, 9.964], [6.369, 4.896, 10.96], [0.892, 5.282, 7.137], [4.426, 1.811, 6.225], [4.299, 2.592, 7.648], [5.72, 2.302, 5.376], [8.368, 2.164, 24.05], [1.43, 3.168, 20.372], [3.115, 1.021, 24.47], [3.166, 5.84, 19.068], [4.867, 2.171, 24.05], [3.191, 5.669, 17.035], [1.365, 8.422, 20.312], [3.112, 6.274, 24.478], [1.365, 3.424, 22.471], [10.115, 8.714, 24.419], [6.656, 4.515, 20.845], [5.113, 3.673, 16.586], [5.013, 3.205, 20.288], [6.62, 1.02, 24.473], [8.976, 2.416, 18.554], [2.998, 9.85, 20.651], [6.805, 2.03, 20.274], [10.307, 5.769, 18.945], [10.113, 2.106, 20.713], [1.363, 5.95, 22.663], [4.863, 7.424, 24.048], [3.193, 0.719, 19.029], [10.116, 10.082, 22.941], [5.543, 8.774, 16.999], [8.282, 8.593, 20.426], [8.376, 5.025, 18.966], [10.114, 0.661, 19.281], [10.209, 9.798, 20.856], [10.113, 6.272, 24.48], [1.364, 2.167, 24.051], [6.616, 10.085, 22.945], [10.181, 4.652, 20.774], [6.615, 6.276, 24.477], [4.753, 1.941, 18.528], [4.18, 7.885, 15.896], [1.418, 4.513, 18.866], [8.368, 0.699, 22.652], [6.614, 3.463, 24.425], [10.116, 3.459, 24.433], [3.114, 10.088, 22.941], [3.112, 8.715, 24.414], [1.364, 8.676, 22.461], [8.366, 7.421, 24.05], [1.364, 0.702, 22.655], [10.115, 4.831, 22.958], [8.374, 3.422, 22.472], [6.611, 8.717, 24.42], [9.189, 8.812, 15.651], [4.866, 8.676, 22.461], [4.994, 4.719, 18.952], [6.58, 5.97, 18.611], [1.457, 7.04, 18.816], [11.473, 9.601, 18.638], [8.404, 3.439, 20.352], [7.537, 2.584, 16.127], [8.37, 8.671, 22.463], [4.864, 5.949, 22.664], [1.498, 8.182, 16.123], [4.868, 0.702, 22.657], [6.615, 4.837, 22.955], [3.117, 3.462, 24.425], [11.056, 1.513, 15.717], [9.874, 7.38, 20.161], [3.24, 2.058, 20.546], [1.363, 7.423, 24.047], [6.729, 7.343, 20.225], [4.832, 8.464, 20.264], [10.114, 1.016, 24.471], [6.421, 9.872, 20.865], [8.367, 5.948, 22.664], [3.112, 4.835, 22.954], [4.867, 3.424, 22.468], [9.64, 0.302, 17.252], [2.604, 7.659, 13.71], [4.639, 9.709, 18.644], [3.097, 0.996, 16.828], [9.344, 4.975, 11.488], [2.821, 6.697, 15.304], [6.624, 8.031, 15.075], [10.904, 3.362, 14.104], [0.591, 1.406, 13.689], [1.883, 1.897, 16.441], [1.615, 4.431, 10.632], [4.822, 7.223, 18.548], [3.137, 4.564, 20.779], [4.843, 1.748, 16.445], [3.183, 7.321, 20.571], [10.516, 8.741, 16.943], [9.683, 7.021, 17.319], [3.762, 4.96, 14.696], [7.194, 7.815, 17.6], [9.162, 6.551, 14.232], [3.62, 4.37, 16.289], [9.198, 2.178, 16.729], [8.198, 10.297, 19.335], [10.119, 3.884, 16.567], [7.196, 5.506, 16.547], [8.116, 7.1, 15.727], [6.286, 4.2, 14.335], [6.616, 4.106, 15.841], [5.867, 0.212, 16.401], [1.379, 1.713, 18.817], [7.014, 0.538, 20.01], [1.151, 5.657, 15.276], [5.844, 8.103, 13.603]]}, "run_times": ["melt and quench of 2 cells with the learned potential PET-MAD, 64 runs (177 atoms): 2,100 to 5,420 s each on 4 vCPUs (AMD EPYC, Intel Xeon).", "r²SCAN relaxation, 127 runs (177 atoms): 115 to 738 s each on 16 vCPUs (AMD EPYC, Intel Xeon).", "HSE06 single point, 4 runs (177 atoms): 435 to 541 s each on 16 vCPUs (AMD EPYC)."]}